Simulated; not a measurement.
{"case": "Mg in place of Al or Ga at the interface of Al₀.₂₅Ga₀.₇₅N on GaN(0001)", "method": "The results below are calculated by density functional theory, and not measured. Each follows the name of its functional. The learned potential PET-MAD relaxed 100 starting structures. From its lowest and displacements of the best, r²SCAN in our DFT code (PAW, 500 eV, Gaussian smearing of 0.1 eV) relaxed 22 to 0.02 eV/Å on a shifted 4×4 k-mesh, and gave the listed sites' values on 10×10. The cell keeps the clean superlattice's size. HSE06, also in our DFT code, ran on the whole cell at r²SCAN's structures. Its value is its difference from r²SCAN on 4×4, added to r²SCAN's. Taking that on 3×3 instead moves the energies and shifts that are given by up to 0.01 eV. For 4 of HSE06's sites our DFT code warned that a state with a gap or unpaired electrons might lie lower, which wasn't pursued. Band edges are the bulk crystal's in the same functional, placed in the cell by the potential at its atoms. A site has spin only where a moment is given, but HSE06 also allows it on the others that have no wide gap. Nothing has spin–orbit coupling.", "check_against_measurements": "Eight partition energies, of B, P and As between Si or Ge and SiGe and of Be and Zn at junctions on GaAs and InP, were compared with values worked out from measured concentrations, after scaling to the measured alloy where that differed. r²SCAN had the preferred side right in all eight and missed them by 0.05 eV (root mean square), and HSE06 by 0.07 eV, against 0.12 eV for guessing no preference. Arsenic was tested only against Ge, and the values on Si are means over two ordered alloys, of which that with 25% Ge gave P no preference. No measurement tested the segregation energies to the interface itself, the shifts, the offsets, any interstitial, any other dopant or host, or any other sort of junction.", "numerical_checks": "In 13 cases at such junctions, r²SCAN single points in VASP came within 0.02 eV of our DFT code's for one segregation energy each and any shift, and a finer k-mesh moved those by up to 0.02 eV. A longer search found no lower site for that energy. In eight more, with Li, Na, Cu, Br, Tl, Pb, Sc and Cd, r²SCAN in VASP came within 0.03 eV.", "limits": "This is one ordered interface at 0 K, with one dopant atom in each cell. It has no steps, dislocations, vacancies, clusters or second phases, which can dominate a real sample, and nothing tests whether so much of the dopant would dissolve.", "interface": "Calculated figures here are r²SCAN's, unless another method is named. The cell is a coherent (0001) superlattice of 23 Å of GaN and 23 Å of Al₀.₂₅Ga₀.₇₅N, in the wurtzite structure, at r²SCAN's lattice constant of GaN (a = 3.183 Å). The Al₀.₂₅Ga₀.₇₅N is stretched by 0.7% in the plane. The Al₀.₂₅Ga₀.₇₅N is an ordered stand-in for the random alloy, in which every N has one Al and three Ga neighbours. The two interfaces have opposite polarisation charges, and the doped one, in the cell's middle, has the Al₀.₂₅Ga₀.₇₅N on the Ga-polar face. In the clean cell no carriers screen those charges, so an electron's energy changes by −0.09 eV/nm upwards through the GaN and by +0.09 through the Al₀.₂₅Ga₀.₇₅N. These fields depend on the layers' thicknesses, and a dopant's carriers can screen them. The atoms and the period were relaxed in r²SCAN from the ideal lattice's sites. No intermixed or stepped interface was tried, and there are no dislocations.", "definitions": "The segregation energy is that of the cell with Mg on the lowest site found at the interface, less that with it on the lowest found in one side's interior, both in place of Al or Ga. It is negative where the dopant prefers the interface, which reaches from about 3.8 Å under the boundary to 2.6 Å over it. The boundary is the height at which GaN, below, meets Al₀.₂₅Ga₀.₇₅N. The energies in sites count from that lowest site at the interface. Every cell is neutral and has one dopant, so in an interior too the dopants form a sheet. Its carriers can pass to the other side, 1 to 2 nm away, so that reference isn't a bulk crystal's at a set Fermi level. The shift is the rise that the dopant gives to the bands of Al₀.₂₅Ga₀.₇₅N against those of GaN, from the electrostatic potential at each side's deep atoms, followed along its slope to the boundary. Only one of the cell's two interfaces is doped. An offset is the edge of Al₀.₂₅Ga₀.₇₅N less that of GaN. Sites that replace different atoms are compared at the chemical potentials that the crystals GaN and AlGa₃N₄ set. It wasn't tried in place of N or as an interstitial, where it may lie lower.", "warnings": ["There is no value at a lower density, so how far the results are from a lone dopant's is untested.", "Some of these results are doubtful; see the notes after them."], "dopant_density_in_1e14_per_cm2": 2.85, "segregation_energy_eV": {"from the interior of GaN": {"r2SCAN": 0.0, "HSE06": 0.0}, "from the interior of Al₀.₂₅Ga₀.₇₅N": {"r2SCAN": -0.07, "HSE06": -0.05}}, "band_offset_shift_eV": {"r2SCAN": null, "HSE06": null}, "lowest_site_at_the_interface": {"relaxed_in": "r2SCAN", "place": "the third atomic layer of GaN", "sort": "in place of Ga", "height_over_the_boundary_A": -3.5, "neighbours": "4 N at 2.03 Å", "replaces_atom": 61, "moment_muB": {"r2SCAN": 0.5}}, "partition_energy_eV": {"inside Al₀.₂₅Ga₀.₇₅N less inside GaN": {"r2SCAN": 0.07, "HSE06": 0.04}}, "band_offsets_eV": {"r2SCAN": {"clean": {"valence": -0.21, "conduction": 0.32}}, "HSE06": {"clean": {"valence": -0.21, "conduction": 0.3}}}, "sites": [{"relaxed_in": "r2SCAN", "place": "the interior of GaN", "sort": "in place of Ga", "height_over_the_boundary_A": -11.3, "neighbours": "4 N at 2.03 Å", "replaces_atom": 37, "moment_muB": {"r2SCAN": 0.5}, "counts_as_the_interface": false, "energy_eV": {"r2SCAN": 0.0, "HSE06": 0.0}}, {"relaxed_in": "r2SCAN", "place": "the fifth atomic layer of GaN", "sort": "in place of Ga", "height_over_the_boundary_A": -6.1, "neighbours": "4 N at 2.03 Å", "replaces_atom": 53, "moment_muB": {"r2SCAN": 0.5}, "counts_as_the_interface": false, "energy_eV": {"r2SCAN": 0.0}}, {"relaxed_in": "r2SCAN", "place": "the third atomic layer of GaN", "sort": "in place of Ga", "height_over_the_boundary_A": -3.5, "neighbours": "4 N at 2.03 Å", "replaces_atom": 61, "moment_muB": {"r2SCAN": 0.5}, "counts_as_the_interface": true, "energy_eV": {"r2SCAN": 0.0, "HSE06": 0.0}, "band_offset_shift_eV": {"r2SCAN": null, "HSE06": null}}, {"relaxed_in": "r2SCAN", "place": "the first atomic layer of GaN", "sort": "in place of Ga", "height_over_the_boundary_A": -1.0, "neighbours": "4 N at 2.02 to 2.03 Å", "replaces_atom": 71, "moment_muB": {"r2SCAN": 0.6}, "counts_as_the_interface": true, "energy_eV": {"r2SCAN": 0.04}, "band_offset_shift_eV": {"r2SCAN": null}}, {"relaxed_in": "r2SCAN", "place": "the first atomic layer of GaN", "sort": "in place of Ga", "height_over_the_boundary_A": -1.0, "neighbours": "4 N at 2.03 to 2.04 Å", "replaces_atom": 69, "moment_muB": {"r2SCAN": 0.6}, "counts_as_the_interface": true, "energy_eV": {"r2SCAN": 0.0, "HSE06": -0.01}, "band_offset_shift_eV": {"r2SCAN": null, "HSE06": null}}, {"relaxed_in": "r2SCAN", "place": "the second atomic layer of Al₀.₂₅Ga₀.₇₅N", "sort": "in place of Ga", "height_over_the_boundary_A": 1.6, "neighbours": "4 N at 2.03 to 2.04 Å", "replaces_atom": 77, "moment_muB": {"r2SCAN": 0.7}, "counts_as_the_interface": true, "energy_eV": {"r2SCAN": 0.03}, "band_offset_shift_eV": {"r2SCAN": null}}, {"relaxed_in": "r2SCAN", "place": "the interior of Al₀.₂₅Ga₀.₇₅N", "sort": "in place of Ga", "height_over_the_boundary_A": 11.9, "neighbours": "4 N at 2.03 to 2.05 Å", "replaces_atom": 109, "moment_muB": {"r2SCAN": 0.8}, "counts_as_the_interface": false, "energy_eV": {"r2SCAN": 0.07, "HSE06": 0.05}}, {"relaxed_in": "r2SCAN", "place": "the interior of Al₀.₂₅Ga₀.₇₅N", "sort": "in place of Al", "height_over_the_boundary_A": 11.9, "neighbours": "4 N at 2.02 to 2.03 Å", "replaces_atom": 111, "moment_muB": {"r2SCAN": 0.8}, "counts_as_the_interface": false, "energy_eV": {"r2SCAN": 0.09}}], "change_in_an_electrons_potential_energy": {"about": "In r²SCAN, with the dopant on that lowest site: the median over the other atoms in slices of 4 Å, against the deep atoms of GaN.", "height_over_the_boundary_A": [-22, -18, -14, -10, -6, -2, 2, 6, 10, 14, 18, 22], "eV": [-0.04, -0.06, -0.04, 0.02, 0.14, 0.27, 0.25, 0.17, 0.11, 0.06, 0.02, -0.02]}, "why_null": ["For r²SCAN's shift, HSE06's shift and a shift in sites: the doped cell has a partly filled band or bent bands, so that the shift depends on where it's read."], "structures": {"about": "Cartesian positions in Å, both relaxed in r²SCAN. The doped one has the lowest site at the interface, and began from PET-MAD's relaxed structure. Atoms count from 1.", "cell": [[6.3656, 0.0, 0.0], [-3.1828, 5.5127, 0.0], [0.0, 0.0, 46.383]], "boundary_z": 23.05, "clean": ["N -0.001 1.840 0.713", "N -1.591 4.593 0.712", "N 3.182 1.838 0.668", "N 1.589 4.593 0.713", "Ga 1.595 0.922 1.338", "Ga 4.768 0.922 1.338", "Ga -0.001 3.675 1.350", "Ga 3.181 3.670 1.338", "N 1.592 0.920 3.293", "N 4.771 0.920 3.293", "N -0.001 3.675 3.301", "N 3.181 3.673 3.293", "Ga -0.001 1.837 3.931", "Ga -1.594 4.595 3.931", "Ga 3.181 1.838 3.934", "Ga 1.591 4.595 3.931", "N -0.001 1.837 5.886", "N -1.593 4.594 5.886", "N 3.181 1.838 5.888", "N 1.591 4.594 5.886", "Ga 1.590 0.919 6.523", "Ga 4.773 0.919 6.524", "Ga -0.001 3.675 6.521", "Ga 3.181 3.676 6.523", "N 1.590 0.919 8.478", "N 4.773 0.919 8.478", "N -0.002 3.675 8.477", "N 3.181 3.675 8.478", "Ga -0.001 1.838 9.114", "Ga -1.593 4.594 9.114", "Ga 3.181 1.838 9.114", "Ga 1.590 4.594 9.114", "N -0.001 1.838 11.069", "N -1.593 4.594 11.069", "N 3.182 1.838 11.069", "N 1.590 4.594 11.069", "Ga 1.590 0.919 11.705", "Ga 4.773 0.919 11.706", "Ga -0.002 3.675 11.706", "Ga 3.181 3.675 11.705", "N 1.590 0.919 13.660", "N 4.773 0.919 13.660", "N -0.001 3.676 13.660", "N 3.181 3.676 13.660", "Ga -0.001 1.838 14.297", "Ga -1.593 4.594 14.297", "Ga 3.182 1.838 14.297", "Ga 1.590 4.594 14.297", "N -0.001 1.838 16.252", "N -1.592 4.594 16.251", "N 3.181 1.838 16.251", "N 1.590 4.594 16.252", "Ga 1.590 0.919 16.888", "Ga 4.773 0.919 16.888", "Ga -0.001 3.676 16.890", "Ga 3.181 3.676 16.888", "N 1.590 0.919 18.842", "N 4.773 0.919 18.842", "N -0.001 3.676 18.845", "N 3.181 3.676 18.842", "Ga -0.001 1.837 19.480", "Ga -1.594 4.595 19.480", "Ga 3.181 1.838 19.478", "Ga 1.591 4.595 19.480", "N -0.001 1.835 21.436", "N -1.595 4.596 21.436", "N 3.181 1.838 21.430", "N 1.593 4.596 21.436", "Ga 1.592 0.920 22.075", "Ga 4.771 0.920 22.074", "Ga -0.001 3.675 22.064", "Ga 3.182 3.674 22.075", "N 1.621 0.937 24.034", "N 4.742 0.937 24.034", "N -0.001 3.675 24.010", "N 3.182 3.640 24.034", "Ga -0.001 1.838 24.651", "Ga -1.592 4.594 24.651", "Al 3.182 1.838 24.638", "Ga 1.590 4.594 24.651", "N 0.000 1.873 26.607", "N -1.561 4.576 26.607", "N 3.182 1.838 26.532", "N 1.560 4.576 26.607", "Ga 1.597 0.923 27.211", "Ga 4.767 0.923 27.212", "Al 0.000 3.675 27.207", "Ga 3.182 3.668 27.211", "N 1.624 0.938 29.168", "N 4.741 0.938 29.168", "N 0.000 3.675 29.098", "N 3.182 3.637 29.168", "Ga 0.000 1.844 29.773", "Ga -1.586 4.591 29.772", "Al 3.183 1.838 29.773", "Ga 1.586 4.591 29.773", "N 0.000 1.875 31.730", "N -1.559 4.575 31.729", "N 3.183 1.838 31.663", "N 1.559 4.575 31.730", "Ga 1.597 0.922 32.336", "Ga 4.769 0.922 32.336", "Al 0.000 3.675 32.334", "Ga 3.183 3.669 32.336", "N 1.624 0.938 34.292", "N 4.742 0.938 34.292", "N 0.000 3.675 34.224", "N 3.183 3.638 34.292", "Ga 0.000 1.844 34.898", "Ga -1.586 4.591 34.898", "Al 3.183 1.838 34.897", "Ga 1.586 4.591 34.898", "N 0.000 1.876 36.855", "N -1.559 4.575 36.855", "N 3.183 1.838 36.787", "N 1.559 4.575 36.855", "Ga 1.596 0.922 37.460", "Ga 4.769 0.922 37.460", "Al 0.000 3.675 37.459", "Ga 3.182 3.669 37.460", "N 1.623 0.938 39.417", "N 4.742 0.938 39.417", "N 0.000 3.676 39.350", "N 3.182 3.638 39.417", "Ga 0.000 1.844 40.023", "Ga -1.586 4.591 40.023", "Al 3.182 1.838 40.020", "Ga 1.586 4.591 40.023", "N -0.001 1.876 41.980", "N -1.559 4.575 41.980", "N 3.182 1.838 41.909", "N 1.558 4.575 41.980", "Ga 1.597 0.923 42.584", "Ga 4.767 0.923 42.584", "Al -0.001 3.675 42.585", "Ga 3.182 3.668 42.584", "N 1.625 0.939 44.540", "N 4.738 0.939 44.540", "N -0.001 3.675 44.478", "N 3.182 3.635 44.540", "Ga -0.001 1.842 45.144", "Ga -1.589 4.592 45.143", "Al 3.182 1.838 45.152", "Ga 1.587 4.592 45.144"], "doped": ["N -0.006 1.851 0.704", "N -1.596 4.604 0.704", "N 3.177 1.849 0.659", "N 1.584 4.604 0.704", "Ga 1.591 0.933 1.326", "Ga 4.763 0.933 1.326", "Ga -0.006 3.687 1.338", "Ga 3.177 3.681 1.326", "N 1.588 0.931 3.281", "N 4.767 0.931 3.281", "N -0.006 3.687 3.289", "N 3.177 3.684 3.281", "Ga -0.006 1.848 3.917", "Ga -1.598 4.606 3.917", "Ga 3.177 1.849 3.921", "Ga 1.587 4.606 3.917", "N -0.006 1.848 5.871", "N -1.598 4.606 5.871", "N 3.177 1.849 5.873", "N 1.586 4.606 5.871", "Ga 1.585 0.930 6.508", "Ga 4.769 0.930 6.508", "Ga -0.006 3.687 6.506", "Ga 3.177 3.687 6.508", "N 1.586 0.930 8.460", "N 4.769 0.930 8.460", "N -0.006 3.686 8.459", "N 3.177 3.687 8.461", "Ga -0.006 1.849 9.097", "Ga -1.596 4.605 9.098", "Ga 3.177 1.848 9.098", "Ga 1.585 4.605 9.098", "N -0.006 1.849 11.048", "N -1.596 4.606 11.049", "N 3.177 1.848 11.049", "N 1.585 4.606 11.049", "Ga 1.585 0.931 11.689", "Ga 4.769 0.931 11.689", "Ga -0.006 3.686 11.689", "Ga 3.177 3.687 11.685", "N 1.585 0.931 13.640", "N 4.770 0.931 13.640", "N -0.006 3.685 13.639", "N 3.177 3.687 13.631", "Ga -0.005 1.849 14.290", "Ga -1.599 4.604 14.278", "Ga 3.177 1.851 14.278", "Ga 1.588 4.604 14.278", "N -0.006 1.849 16.242", "N -1.602 4.602 16.221", "N 3.177 1.855 16.221", "N 1.590 4.602 16.221", "Ga 1.596 0.924 16.885", "Ga 4.758 0.924 16.886", "Ga -0.006 3.699 16.888", "Ga 3.177 3.687 16.881", "N 1.645 0.896 18.802", "N 4.710 0.897 18.803", "N -0.006 3.754 18.806", "N 3.176 3.687 18.838", "Mg -0.006 1.848 19.506", "Ga -1.590 4.611 19.484", "Ga 3.177 1.839 19.482", "Ga 1.576 4.612 19.484", "N -0.006 1.845 21.534", "N -1.598 4.607 21.444", "N 3.177 1.847 21.439", "N 1.586 4.607 21.444", "Ga 1.579 0.935 22.099", "Ga 4.773 0.935 22.099", "Ga -0.007 3.677 22.088", "Ga 3.176 3.685 22.083", "N 1.623 0.944 24.066", "N 4.730 0.944 24.065", "N -0.006 3.695 24.041", "N 3.176 3.651 24.049", "Ga -0.006 1.849 24.655", "Ga -1.598 4.606 24.672", "Al 3.177 1.848 24.660", "Ga 1.585 4.606 24.672", "N -0.006 1.885 26.621", "N -1.569 4.587 26.630", "N 3.177 1.852 26.555", "N 1.556 4.587 26.630", "Ga 1.590 0.935 27.224", "Ga 4.763 0.935 27.224", "Al -0.006 3.686 27.220", "Ga 3.177 3.680 27.230", "N 1.618 0.950 29.183", "N 4.735 0.950 29.183", "N -0.006 3.686 29.114", "N 3.177 3.649 29.187", "Ga -0.006 1.855 29.783", "Ga -1.592 4.603 29.783", "Al 3.177 1.849 29.784", "Ga 1.579 4.603 29.783", "N -0.006 1.887 31.742", "N -1.565 4.587 31.742", "N 3.177 1.849 31.675", "N 1.553 4.587 31.742", "Ga 1.590 0.933 32.342", "Ga 4.763 0.933 32.342", "Al -0.006 3.687 32.342", "Ga 3.177 3.681 32.342", "N 1.618 0.949 34.301", "N 4.736 0.949 34.301", "N -0.006 3.687 34.233", "N 3.177 3.649 34.300", "Ga -0.006 1.855 34.901", "Ga -1.592 4.602 34.901", "Al 3.177 1.849 34.900", "Ga 1.580 4.602 34.901", "N -0.006 1.887 36.859", "N -1.565 4.587 36.859", "N 3.177 1.849 36.792", "N 1.553 4.587 36.859", "Ga 1.591 0.933 37.460", "Ga 4.763 0.933 37.460", "Al -0.006 3.687 37.460", "Ga 3.177 3.681 37.460", "N 1.618 0.949 39.418", "N 4.736 0.949 39.418", "N -0.006 3.687 39.351", "N 3.177 3.649 39.418", "Ga -0.006 1.855 40.020", "Ga -1.592 4.602 40.020", "Al 3.177 1.849 40.017", "Ga 1.580 4.602 40.020", "N -0.006 1.887 41.978", "N -1.565 4.587 41.978", "N 3.177 1.849 41.907", "N 1.553 4.587 41.978", "Ga 1.592 0.934 42.578", "Ga 4.762 0.934 42.578", "Al -0.006 3.687 42.579", "Ga 3.177 3.679 42.578", "N 1.620 0.950 44.535", "N 4.734 0.950 44.535", "N -0.006 3.687 44.472", "N 3.177 3.646 44.535", "Ga -0.006 1.853 45.134", "Ga -1.594 4.603 45.134", "Al 3.177 1.849 45.143", "Ga 1.582 4.603 45.134"]}, "notes_on_the_results": {"warnings": ["The cell's built-in field acts on any carriers that the dopant frees, so its values depend on the layers' thickness."]}, "run_times": ["r²SCAN relaxation in our DFT code, 31 runs (144 atoms): 77 to 414 s each on 16 vCPUs (AMD EPYC).", "search of the dopant's sites with the learned potential PET-MAD (144 atoms): 181 s on 16 vCPUs (AMD EPYC).", "r²SCAN single point in our DFT code, 21 runs (4 to 144 atoms): 7 to 311 s each on 16 vCPUs (AMD EPYC).", "r²SCAN single point in our DFT code, 8 runs (144 atoms): 363 to 1,455 s each on 60 vCPUs (AMD EPYC, Intel Xeon).", "run in our DFT code that needed a larger machine (144 atoms): 673 s on 60 vCPUs (Intel Xeon).", "run in our DFT code that needed a larger machine (144 atoms): 211 s on 16 vCPUs (AMD EPYC).", "HSE06 single point in our DFT code, 7 runs (144 atoms): 93 to 1,564 s each on 60 vCPUs (AMD EPYC, Intel Xeon).", "HSE06 single point in our DFT code (144 atoms): 199 s on 16 vCPUs (AMD EPYC).", "run in our DFT code that needed a larger machine, 2 runs (144 atoms): 1,028 to 1,048 s each on 32 vCPUs (AMD EPYC).", "HSE06 single point in our DFT code, 2 runs (144 atoms): 302 to 471 s each on 32 vCPUs (AMD EPYC).", "HSE06 single point in our DFT code, 2 runs (144 atoms): 1,498 to 18,423 s each on 60 vCPUs (AMD EPYC).", "HSE06 single point in our DFT code, with no result as it passed its time limit: 36,004 s on 60 vCPUs (Intel Xeon).", "r²SCAN band edges of a bulk crystal in our DFT code, 4 runs (4 to 16 atoms): 6 to 23 s each on 16 vCPUs (AMD EPYC).", "HSE06 band edges of a bulk crystal in our DFT code, 2 runs (4 to 16 atoms): 10 to 40 s each on 16 vCPUs (AMD EPYC)."]}